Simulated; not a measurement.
{"formula": "Sr4Fe3RuO12", "space_group": "P4/mmm", "property": "plasma frequency and Fermi velocity", "method": {"name": "r²SCAN+U (U = 2.5 eV on Fe)", "program": "The DFT code and BoltzTraP2 26.3.1", "known_error": "In our tests on 28 metals, its plasma frequencies missed the measured ones by 13% in the median and were mostly too high, most of all in the magnets Fe and FeSn, at 1.7 and 2.6 times the measured."}, "notes": ["BoltzTraP2 interpolated the bands from 224 irreducible k-points. The sums over the Fermi surface are at 300 K, without spin–orbit coupling. The plasma frequency is Drude's, unscreened. All electrons are taken to have one mean free path λ, which isn't calculated. Correlations that make electrons heavier are left out.", "These figures depend on the U, and this method can leave a real Mott insulator metallic.", "These are the figures of the magnetic order that is given, and can change much with that order.", "The remaining notes are on the crystal's structure and ground state.", "r²SCAN+U can choose the wrong magnetic order, or give one to a crystal that really has none."], "caution": "Some of these results are doubtful; see the notes after them.", "values": {"plasma_frequency_eV": 0.75, "rms_fermi_velocity_1e5_m_per_s": 2.11, "resistivity_times_mean_free_path_1e-16_ohm_m2": 203, "lowest_plasma_frequency_eV": 0.71, "highest_plasma_frequency_eV": 0.82, "resistivity_times_mean_free_path_along_best_axis_1e-16_ohm_m2": 192, "resistivity_times_mean_free_path_along_worst_axis_1e-16_ohm_m2": 227, "spin_polarisation_of_current_percent": 39}, "structure": {"cell": {"a": 5.499, "c": 7.768}, "sites": [["Sr", "4i", 0, 0.5, 0.2433], ["Fe", "1a", 0, 0, 0], ["Fe", "1b", 0, 0, 0.5], ["Fe", "1c", 0.5, 0.5, 0], ["Ru", "1d", 0.5, 0.5, 0.5], ["O", "2g", 0, 0, 0.2429], ["O", "2h", 0.5, 0.5, 0.2512], ["O", "4j", 0.2465, 0.2465, 0], ["O", "4k", 0.2527, 0.2527, 0.5]], "relaxed_in": "r²SCAN+U (U = 2.5 eV on Fe)", "starting_structure": "a guess, made by putting other elements into another crystal's structure, and relaxing or resizing it with learned potentials"}, "ground_state": {"method": "r²SCAN+U", "program": "dft", "energy_above_hull_meV_per_atom": 7, "magnetic_order": "ferrimagnetic"}, "notes_on_the_results": {"notes": ["The plasma frequency is 0.71 eV in the ab plane and 0.82 along c, with a root mean square of 0.75.", "The resistivity times λ is 192 × 10⁻¹⁶ Ω m² in the ab plane and 227 along c, with a harmonic mean of 203.", "The mean plasma frequency is 0.62 eV for the majority spin and 0.41 eV for the minority spin, which add in squares. In these sums the two spins have 0.02 and 0.04 states per eV and atom, with root-mean-square velocities of 2.93 and 1.46 × 10⁵ m/s. With one relaxation time, the current's spin polarisation is 39%, in favour of the majority spin.", "In this method it has few carriers, whose number rests on a slight overlap of the bands, so these figures are only rough.", "The remaining notes are on the crystal's structure and ground state.", "The Fe ions lie on a symmetry axis and, by a rough count from the net moment, may have their d level partly filled, and no run started from a Jahn–Teller distortion that alternates from ion to ion. So r²SCAN+U could have missed a gap that needs such a distortion, or an order of the orbitals or charges.", "The crystal comes out as a metal with its U, which suits insulators: a U favours moments, and an order of charges or orbitals that would open a gap can be missed.", "The ground state leaves out spin–orbit coupling, which is strong on Ru, and can change or remove the moments, and with them the order and any gap."]}, "run_times": {"this_property": ["r²SCAN+U single point with band energies, 5 runs (20 atoms, 392 k-points, spin-polarised): from 22 s (bands at 42 k-points) to 54 s (bands at 320 k-points) on 16 vCPUs (AMD EPYC), summing to 3.3 min.", "BoltzTraP2, band interpolation and Boltzmann transport, 3 runs (20 atoms, 9 bands): from 3 s (100 irreducible k-points) to 5 s (224 irreducible k-points) on 4 vCPUs, summing to 12 s.", "Together these used 53 vCPU-minutes."]}}